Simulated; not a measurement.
{"formula": "Ca2TiO4", "space_group": "Fddd", "property": "Bader charges", "method": {"name": "r²SCAN, with Bader's analysis of the density", "program": "our DFT code", "known_error": "In our tests on over 100 crystals, our DFT code's and VASP's mean charges of an element differed by 0.01 e in the median, and by about 0.3 e at most, in perchlorates, where our DFT code's match a calculation with all the electrons."}, "notes": ["A Bader charge is not an oxidation state: in a salt it's usually smaller, and in an alloy it also counts how the atoms share the space.", "Our own script averages the atoms' charges, and gives any maximum of the density on a bond between two like atoms of a non-metal or metalloid to those atoms.", "The remaining notes are on the crystal's structure and ground state.", "In a wide-gap oxide of Ti, V, Nb, Ta, Mo or W, the gap in r²SCAN is typically 0 to 15% below the measured edge of absorption, by our tests."], "caution": "The crystal's structure or ground state is in some doubt; see the notes after the results.", "values": {"mean_charges_e": {"Ca": 1.6, "Ti": 2.18, "O": -1.35}, "mean_basin_volumes_Å3": {"Ca": 12.6, "Ti": 8.3, "O": 16.7}}, "structure": {"origin_choice": 2, "cell": {"a": 6.374, "b": 10.242, "c": 12.304}, "sites": [["Ca", "16f", 0.125, 0.4365, 0.125], ["Ti", "8a", 0.125, 0.125, 0.125], ["O", "32h", 0.0361, 0.2596, 0.4498]], "relaxed_in": "r²SCAN", "starting_structure": "a calculated one from the Alexandria database"}, "ground_state": {"method": "r²SCAN", "program": "our DFT code", "energy_above_hull_meV_per_atom": 47, "magnetic_order": "none"}, "notes_on_the_results": {"notes": ["The remaining notes are on the crystal's structure and ground state.", "The crystal lies 47 meV per atom above another structure of this formula, one built by analogy with a form of Ca₂GeO₄, in space group Pnma."]}, "run_times": {"this_property": ["Our DFT code, r²SCAN single point with Bader charges (14 atoms, 180 k-points): 25 s on 4 vCPUs (AMD EPYC)."]}}